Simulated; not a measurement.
{"formula": "YPdZn4", "space_group": "F-43m", "property": "plasma frequency and Fermi velocity", "method": {"name": "r²SCAN", "program": "The DFT code and BoltzTraP2 26.3.1", "known_error": "In our tests on 28 metals, its plasma frequencies missed the measured ones by 13% in the median and were mostly too high, most of all in the magnets Fe and FeSn, at 1.7 and 2.6 times the measured."}, "notes": ["BoltzTraP2 interpolated the bands from 84 irreducible k-points. The sums over the Fermi surface are at 300 K, without spin–orbit coupling. The plasma frequency is Drude's, unscreened. All electrons are taken to have one mean free path λ, which isn't calculated. Correlations that make electrons heavier are left out."], "structure": {"cell": {"a": 7.292}, "sites": [["Y", "4a", 0, 0, 0], ["Pd", "4c", 0.25, 0.25, 0.25], ["Zn", "16e", 0.6239, 0.6239, 0.6239]], "relaxed_in": "r²SCAN", "starting_structure": "a calculated one from the Alexandria database"}, "values": {"plasma_frequency_eV": 3.83, "rms_fermi_velocity_1e5_m_per_s": 3.64, "resistivity_times_mean_free_path_1e-16_ohm_m2": 13.4}, "ground_state": {"method": "r²SCAN", "program": "dft", "energy_above_hull_meV_per_atom": 92, "magnetic_order": "none"}, "notes_on_the_results": {"notes": ["On their own k-mesh, these sums have 0.69 states per eV and atom at the Fermi level."]}, "run_times": {"this_property": ["r²SCAN single point with band energies, 3 runs (6 atoms, 8×8×8 k-mesh): from 15 s (bands at 35 k-points) to 55 s (bands at 320 k-points) on 4 vCPUs (Intel Xeon), summing to 89 s.", "BoltzTraP2, band interpolation and Boltzmann transport, 2 runs (6 atoms, 2 bands): 2 s (35 irreducible k-points) and 3 s (84 irreducible k-points) on 4 vCPUs (AMD EPYC).", "Together these used 6.3 vCPU-minutes."]}}